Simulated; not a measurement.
{"formula": "Pd3TlH", "space_group": "Pm-3m", "property": "plasma frequency and Fermi velocity", "method": {"name": "r²SCAN", "program": "The DFT code and BoltzTraP2 26.3.1", "known_error": "In our tests on 28 metals, its plasma frequencies missed the measured ones by 13% in the median and were mostly too high, most of all in the magnets Fe and FeSn, at 1.7 and 2.6 times the measured."}, "notes": ["BoltzTraP2 interpolated the bands from 140 irreducible k-points. The sums over the Fermi surface are at 300 K, without spin–orbit coupling. The plasma frequency is Drude's, unscreened. All electrons are taken to have one mean free path λ, which isn't calculated. Correlations that make electrons heavier are left out."], "structure": {"cell": {"a": 4.091}, "sites": [["Pd", "3c", 0, 0.5, 0.5], ["Tl", "1a", 0, 0, 0], ["H", "1b", 0.5, 0.5, 0.5]], "relaxed_in": "r²SCAN", "starting_structure": "a calculated one from the Materials Project"}, "values": {"plasma_frequency_eV": 2.75, "rms_fermi_velocity_1e5_m_per_s": 7.16, "resistivity_times_mean_free_path_1e-16_ohm_m2": 48.5}, "ground_state": {"method": "r²SCAN", "program": "dft", "energy_above_hull_meV_per_atom": 0, "magnetic_order": "none"}, "notes_on_the_results": {"notes": ["On their own k-mesh, these sums have 0.078 states per eV and atom at the Fermi level."]}, "run_times": {"this_property": ["r²SCAN single point with band energies, 3 runs (5 atoms, 686 k-points): from 6 s (bands at 56 k-points) to 13 s (bands at 320 k-points) on 4 vCPUs (AMD EPYC), summing to 27 s.", "BoltzTraP2, band interpolation and Boltzmann transport, 2 runs (5 atoms, 6 bands): 9 s (56 irreducible k-points) and 13 s (140 irreducible k-points) on 4 vCPUs (AMD EPYC).", "Together these used 3.3 vCPU-minutes."]}}